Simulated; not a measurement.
{"formula": "Ti2NbGe6", "space_group": "C222", "property": "orbital make-up of the electronic states", "method": {"name": "r²SCAN, with Löwdin's projections of the states", "program": "our DFT code", "known_error": "In our tests on 61 crystals, our DFT code and VASP agreed within 0.05 eV on a centre and 1 point on a share nine times in ten, but another choice of orbitals often changes a share by 10 to 60% of itself, and typically moves a centre by 0.1 eV, or by 0.3 for an early metal's d and 0.7 for a metal's p."}, "notes": ["Our DFT code projects the states on free atoms' orbitals, made orthogonal by Löwdin's method, and our own script averages over energy, so counts and shares are approximate.", "A shell's centre is the mean energy of the middle 80% of its filled states, over all its element's atoms, and its marks are the means around their 10% and 90% points. Its count includes its share of the bonds, so a formally empty shell has one too.", "Energies are from the Fermi level, and states are counted down to −17 eV. A shell may have gaps between its marks, so its centre is a mean and needn't be a level. Weight in a distant band can pull a mark far out, and the centre too.", "Densities of states are of both spins, and are converged to about 5%, except beside narrow peaks and in dips. Those at the Fermi level are averaged over about 0.1 eV, so beside a steep edge they take in its tail.", "The rest of the states lies in shells that aren't named, such as most elements' outer s, or in no orbital, as between the atoms. Most metals' empty p shells aren't projected on, so their neighbours' counts and shares take in part of that weight."], "values": {"filled_shells": {"Ti 3d": {"electrons_per_atom": 3.0, "centre_eV": -1.64, "lower_mark_eV": -5.8, "upper_mark_eV": -0.3}, "Nb 4d": {"electrons_per_atom": 4.5, "centre_eV": -2.38, "lower_mark_eV": -7.1, "upper_mark_eV": -0.6}, "Ge 4s": {"electrons_per_atom": 1.4, "centre_eV": -8.42, "lower_mark_eV": -11.8, "upper_mark_eV": -3.0}, "Ge 4p": {"electrons_per_atom": 2.7, "centre_eV": -3.67, "lower_mark_eV": -9.3, "upper_mark_eV": -1.0}}, "states_at_the_fermi_level_per_eV_per_atom": 0.32, "mean_states_per_eV_per_atom_in_ranges_from_the_fermi_level": {"−1.5 to 0 eV": 0.65, "−0.3 to 0 eV": 0.39, "0 to 0.3 eV": 0.28, "0 to 1.5 eV": 0.39}, "shares_at_the_fermi_level_percent": {"Ti 3d": 50, "Ge 4p": 25, "Nb 4d": 19, "Ge 4s": 4, "the rest": 3}, "states_at_the_fermi_level_per_eV_per_atom_of_its_element": {"Ti 3d": 0.72, "Nb 4d": 0.53, "Ge 4s": 0.018, "Ge 4p": 0.12}}, "structure": {"cell": {"a": 4.939, "b": 8.537, "c": 6.784}, "sites": [["Ti", "4k", 0.25, 0.25, 0.6673], ["Nb", "2a", 0, 0, 0], ["Ge", "4g", 0, 0.3333, 0], ["Ge", "8l", 0.2444, 0.417, 0.3352]], "relaxed_in": "r²SCAN", "starting_structure": "a calculated one from the Alexandria database"}, "ground_state": {"method": "r²SCAN", "program": "our DFT code", "energy_above_hull_meV_per_atom": 35, "magnetic_order": "none"}, "notes_on_the_results": {"notes": ["Within 1.5 eV of the Fermi level the density of states, per eV and atom and averaged over about 0.1 eV, is highest (0.99) at −1.45 eV. It stays above half of that from −2.38 to −0.58 eV, which reaches beyond those 1.5 eV. Within 1.5 eV of the Fermi level it is lowest (0.23) at +0.30 eV."]}, "run_times": {"this_property": ["Our DFT code, r²SCAN single point with density of states (9 atoms, 384 k-points, 2,250-point k-mesh for the density of states): 46 s on 16 vCPUs (AMD EPYC)."]}}